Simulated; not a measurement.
{"formula": "YScSi4CN6", "space_group": "P6_3mc", "property": "spin–orbit splittings at the band edges", "method": {"name": "r²SCAN with spin–orbit coupling", "program": "dft", "known_error": "In our tests on 11 semiconductors with no atom heavier than tellurium, r²SCAN's split-off energies were typically 5% under the measured ones (in Carrier and Wei, arXiv:cond-mat/0403409), while its gaps are usually too narrow, and its spin splittings have had only one test against measurement (Sakano et al., arXiv:1205.3005)."}, "notes": ["The bands, and so the gap, were made self-consistent with spin–orbit coupling, with no atom moved.", "Coordinates of k are in the reciprocal axes of the conventional cell.", "The remaining notes are on the crystal's structure and ground state.", "The gap in r²SCAN is typically 20 to 30% too narrow, by our tests."], "values": {"r²SCAN_gap_without_the_coupling_eV": 2.72, "r²SCAN_gap_with_the_coupling_eV": 2.71, "valence_top_at": "Γ", "conduction_bottom_at": "near k = (0.06, 0, 0)", "valence_spin_splitting_meV": 0, "valence_spin_splitting_coefficient_α_eV_Å": "under 0.05", "conduction_spin_splitting_meV": 19, "conduction_spin_splitting_coefficient_α_eV_Å": "under 0.05"}, "structure": {"cell": {"a": 5.858, "c": 9.842}, "sites": [["Y", "2b", "1/3", "2/3", 0], ["Sc", "2b", "1/3", "2/3", 0.3353], ["Si", "2a", 0, 0, 0.3983], ["Si", "6c", 0.1692, 0.8308, 0.6388], ["C", "2a", 0, 0, 0.2106], ["N", "6c", 0.1587, 0.8413, 0.4619], ["N", "6c", 0.4979, 0.5021, 0.6849]], "relaxed_in": "r²SCAN", "starting_structure": "a calculated one from the Open Quantum Materials Database"}, "ground_state": {"method": "r²SCAN", "program": "dft", "energy_above_hull_meV_per_atom": 36, "magnetic_order": "none"}, "notes_on_the_results": {"notes": ["Without the coupling, neither edge is a threefold level that lies clear of the other bands, so no split-off energy is given.", "Spins at the valence edge: the band's two branches lie within 1 meV of each other. Near Γ they have no splitting that is linear in k, or one with a coefficient under 0.05 eV Å.", "Spins at the conduction edge: the band's two branches lie 19 meV apart. The edge lies 0.077 Å⁻¹ from Γ, where time reversal makes them meet, and 6.8 meV lower than the band there. Near Γ they have no splitting that is linear in k, or one with a coefficient under 0.05 eV Å."]}, "run_times": {"this_property": ["r²SCAN+SOC single point with band energies (26 atoms, 48 k-points, with a search for the band edges over many further k-points): 47 s on 16 vCPUs (AMD EPYC)."]}}